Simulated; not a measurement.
{"formula": "Tl3Bi2CrS6", "space_group": "C2/m", "property": "magnetic ordering temperature, exchange couplings and magnons", "method": {"name": "r²SCAN+rVV10 fit to collinear orders' energies, with a classical Monte Carlo", "program": "The DFT code and UppASD 6.0.2", "known_error": "On insulators in our tests, it came within a quarter of the measured ordering temperature for 8 of 17, and was mostly too high."}, "notes": ["The couplings are from the energies of collinear orders, with the relaxed crystal held. 10 runs were made, in cells of up to 24 atoms. The k-meshes have 18 to 24 points.", "The Curie–Weiss temperature is much rougher than an ordering temperature, and can have the wrong sign where couplings compete.", "With the same couplings, quantum spins S would have mean-field and Curie–Weiss temperatures (S + 1)/S times as large as these classical ones.", "For Cr, Mn, Fe and Ni, r²SCAN's couplings are about 1.2 to 2.2 times too strong (judging by Alaei et al., arXiv:2504.15764). Classical spins order too low, which partly hides that in the temperature.", "The values leave out spin–orbit coupling.", "The remaining notes are on the crystal's structure and ground state.", "The ground state's two gaps alone don't show whether spin–orbit coupling has inverted the bands.", "Without spin–orbit coupling, the gap in r²SCAN+rVV10 of a compound of Pb, Bi or Po can be far wider than the real one, as it is in PbTe and Bi₂Te₃.", "With spin–orbit coupling a gap in r²SCAN+rVV10 is usually too narrow, unless the bands are inverted, so it needn't be nearer the real one than the gap without.", "r²SCAN+rVV10 can choose the wrong magnetic order, or give one to a crystal that really has none."], "caution": "Some of these results are doubtful; see the notes after them.", "values": {"neel_temperature_K": null}, "structure": {"cell": {"a": 6.847, "b": 11.73, "c": 7.658, "beta": 106.78}, "sites": [["Tl", "2a", 0, 0, 0], ["Tl", "4g", 0, 0.3245, 0], ["Bi", "4h", 0, 0.1667, 0.5], ["Cr", "2d", 0, 0.5, 0.5], ["S", "4i", 0.2738, 0, 0.7068], ["S", "8j", 0.2105, 0.3522, 0.6934]], "relaxed_in": "r²SCAN+rVV10", "starting_structure": "a calculated one from the Alexandria database"}, "ground_state": {"method": "r²SCAN+rVV10", "program": "dft", "energy_above_hull_meV_per_atom": 35, "magnetic_order": "antiferromagnetic"}, "notes_on_the_results": {"notes": ["The fit is too poor for any of the figures below to be given as a value. Such a misfit comes from couplings of more than two spins, from orbitals that are filled differently in different orders, or from longer couplings than could be fitted.", "They are fitted to E = −Σ J e·e over pairs of unit vectors, so a positive J favours parallel spins. There are 4 couplings, out to 8.7 Å, which take in those of longer bonds. Of the couplings, 3 are too small to tell from none, and taken as none. The fit misses the energies by 1.7 meV per spin, where those energies span 3.1 meV per spin. The spins are Cr 3.0 μB, by the orders' net moments.", "The chief couplings in meV, each with the first atom's number of such neighbours and how their spins lie: Cr–Cr −0.37 (2 at 8.68 Å, opposed).", "All of one atom's couplings add up to: Cr +0.74 meV. In such a sum each counts as positive where it favours this order. In the model, parallel spins lie 0.74 meV per spin above this order, with the structure held.", "In the model this order is stable against every small turn, so no spiral, canting or other order lies lower.", "In a classical Monte Carlo (UppASD) it orders at 0.10 K, against 2.9 K in mean field. Its couplings of over a twentieth of the strongest join the spins only into chains. The Monte Carlo's figure then rests on what little holds the order together, and on the shape of the sample that was simulated, so it isn't given as a value. Whether and where the real crystal orders would also depend on quantum fluctuations and on the anisotropy, which is left out. The Curie–Weiss temperature is −2.9 K for these classical spins.", "Magnons, by UppASD's linear spin-wave theory without anisotropy: their band is 0.50 meV wide, and long waves travel at 0.65 km/s in the fastest direction. The long waves' speed in the slowest direction couldn't be settled. But the long waves depend too much on distant couplings for that to be given as a value."]}, "run_times": {"this_property": ["r²SCAN+rVV10 single point, 10 runs (24 atoms, spin-polarised): from 10 s (18 k-points) to 23 s (20 k-points) on 16 vCPUs (Intel Xeon), summing to 2.4 min.", "UppASD, classical Heisenberg Monte Carlo temperature scan with the model's ground state and spin waves (2 spins and 2 couplings per cell, supercells of some thousands of spins): 22 s on 16 vCPUs (AMD EPYC).", "Together these used 44 vCPU-minutes."]}}